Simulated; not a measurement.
{"formula": "Ag2F5", "space_group": "P-1", "property": "refractive index and optical absorption", "method": {"name": "r²SCAN by independent particles, moved to HSE06's gap, without excitons, local fields, phonons or spin–orbit coupling", "program": "dft", "known_error": "We have no test on magnets, and in our tests on 54 other crystals with direct gaps over 1.2 eV, it missed the refractive index measured below the gap by 3% on average."}, "notes": ["The onsets share the error of HSE06's gap. We have no test on such magnets, and in our tests on 44 magnetic insulators of 3d metals HSE06 missed the measured gap by 0.7 eV on average.", "Coordinates of k are in the reciprocal axes of the conventional cell.", "The remaining notes are on the crystal's structure and ground state.", "r²SCAN can choose the wrong magnetic order, or give one to a crystal that really has none."], "caution": "Some of these results are doubtful; see the notes after them.", "structure": {"cell": {"a": 4.923, "b": 7.373, "c": 11.178, "alpha": 88.72, "beta": 90.75, "gamma": 105.72}, "sites": [["Ag", "1a", 0, 0, 0], ["Ag", "1b", 0, 0, 0.5], ["Ag", "1c", 0, 0.5, 0], ["Ag", "1g", 0, 0.5, 0.5], ["Ag", "2i", 0.455, 0.2876, 0.2672], ["Ag", "2i", 0.4561, 0.7786, 0.2517], ["F", "2i", 0.0151, 0.6594, 0.6355], ["F", "2i", 0.069, 0.7766, 0.9234], ["F", "2i", 0.1164, 0.6256, 0.1599], ["F", "2i", 0.1639, 0.7304, 0.4079], ["F", "2i", 0.2103, 0.0551, 0.6595], ["F", "2i", 0.3092, 0.1677, 0.9133], ["F", "2i", 0.3439, 0.0497, 0.1845], ["F", "2i", 0.3878, 0.1457, 0.4191], ["F", "2i", 0.4414, 0.4749, 0.6483], ["F", "2i", 0.47, 0.5724, 0.8803]], "relaxed_in": "r²SCAN", "starting_structure": "a measured one from the Crystallography Open Database"}, "values": {"refractive_index_at_long_wavelengths": 2.36, "electronic_permittivity": 5.58, "refractive_index_at_589_nm": 3.36, "refractive_index_at_589_nm_by_polarisation": {"at 34° from b": 2.31, "at 49° from a": 3.43, "along c": 4.12}, "birefringence_at_long_wavelengths": 0.741, "birefringence_at_589_nm": 1.811, "abbe_number": null, "onset_of_direct_absorption_at_1_per_μm_eV": 1.89, "onset_above_band_gap_eV": 0.06, "onset_of_direct_absorption_at_10_per_μm_eV": 1.96, "direct_absorption_at_589_nm_per_μm": 24, "efficiency_of_an_ideal_solar_cell_0.5_μm_thick_by_direct_absorption_percent": 24.3}, "ground_state": {"method": "r²SCAN", "program": "dft", "energy_above_hull_meV_per_atom": 0, "magnetic_order": "ferrimagnetic"}, "notes_on_the_results": {"notes": ["Every transition is moved up by 1.36 eV, which makes the least direct gap 1.89 eV, as in HSE06. The band gap in HSE06 is 1.83 eV, and without phonons nothing is absorbed between the two.", "The transition across r²SCAN's least direct gap, at the zone-boundary point k = (−0.5, 0.5, 0.5), is weak: its Kane energy 2|p|²/m is 0.42 eV, as a mean over polarisations. No transition at that point up to 3.0 eV higher has a mean Kane energy of 1 eV. But absorption is strong just above that gap, so the transition across the least direct gap doesn't describe the edge.", "The polarisations' onsets lie close together: their spread, from where one reaches 1 per μm to where all do, is 0.06 eV.", "Up to 9 eV, the mean ε₂, smoothed, has peaks of 8.2 at 2.2 eV and 2.9 at 5.9 eV.", "Light of 589 nm lies above the direct gap, so the index there is the real part of a complex one, which we haven't tested and which can change fast with the wavelength. The mean index doesn't rise from 656 nm to 486, where it is 3.45 and 2.42, so it has no Abbe number.", "Sunlight (AM1.5G) offers 18.8 mA/cm² above the band gap of 1.83 eV, of which a film 500 nm thick on a mirror, with no reflection at its front, absorbs 17.3 by direct transitions. With only the radiative loss of a perfect absorber with that gap, a film's efficiency would be 24.3%. That is as uncertain as the absorption near the edge.", "The shift exceeds the gap that it corrects, so the strength of the absorption near the edge is uncertain. Where that absorption is strong, the index is uncertain too, even at long wavelengths. In a magnet one shift for all transitions is crude, and those within an ion's own shell, which colour many such crystals, are missing.", "The remaining notes are on the crystal's structure and ground state.", "Its opposed Ag moments are equal, as in an antiferromagnet, and it counts as ferrimagnetic only because no symmetry relates their sites.", "Against the structure on which the magnetic orders were first compared, the lowest one's relaxation strains the crystal by up to 1.1% and shifts atoms by up to 0.15 Å.", "Without a U, the gap in r²SCAN of a compound with moments on an open d shell can be several times too narrow."]}, "run_times": {"this_property": ["HSE06 single point with band energies (28 atoms, 24 k-points, bands at 4 k-points, spin-polarised): 2.1 min on 16 vCPUs (AMD EPYC).", "r²SCAN single point with independent-particle optics, 2 runs (28 atoms, 240 k-points, spin-polarised): 3.5 min (1 k-point for the optics, 36 empty bands) and 72 min (84 empty bands) on 16 vCPUs (AMD EPYC).", "Together these used 21 vCPU-hours."]}}